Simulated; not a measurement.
{"formula": "BaTiCuAs2", "space_group": "I-4m2", "property": "dilute substitutional solute", "of": {"solute": "Mn"}, "method": {"name": "r²SCAN supercell, relaxed in a fixed cell and corrected for its strain", "program": "dft", "known_error": "In pure non-magnetic metals, plain r²SCAN missed 22 measured heats of solution by 0.13 eV on average and up to 0.5, 32 changes of volume by 0.6 Å³ and up to 3.8, with transition metals' the worst, and 18 bindings with a vacancy by 0.07 eV and up to 0.2, and all three heats at saturation were 0.3 to 0.7 eV too high; no compound was checked; no magnet was checked in this functional."}, "notes": ["The remaining notes are on the crystal's structure and ground state.", "r²SCAN can give a metal moments that are too large, or that the real one lacks, and can choose the wrong order."], "caution": "The crystal's structure or ground state is in some doubt; see the notes after the results.", "values": {"replaces": "Ti", "heat_of_solution_from_its_element_eV": -1.42, "chemical_potential_of_the_replaced_atom_for_that_heat_from_its_element_eV": -1.73, "heat_of_solution_at_saturation_eV": -0.49, "change_of_volume_Å3_per_solute_atom": -0.1, "solute_moment_μB": -4.0}, "structure": {"cell": {"a": 4.083, "c": 13.544}, "sites": [["Ba", "2a", 0, 0, 0], ["Ti", "2c", 0, 0.5, 0.25], ["Cu", "2d", 0, 0.5, 0.75], ["As", "4e", 0, 0, 0.3575]], "relaxed_in": "r²SCAN", "starting_structure": "a calculated one from the Alexandria database"}, "ground_state": {"method": "r²SCAN", "program": "dft", "energy_above_hull_meV_per_atom": 0, "magnetic_order": "ferromagnetic", "kind_of_order_is_decided_in_this_method": false}, "notes_on_the_results": {"notes": ["One atom of Mn took the place of one of Ti or Cu or Ba or As in a ferromagnetic supercell of 50 atoms that repeats every 9.4 Å, and the atoms were relaxed in the fixed cell. Each of four unlike sites was calculated.", "Its heat of solution on Ti is −1.42 eV, counted from antiferromagnetic δ-Mn (space group Im-3m, lower in r²SCAN than its usual form), so dissolving it gives off heat. That is for the growth of the host that favours the solute most, with a chemical potential, counted from the element at 0 K, of −1.73 eV for Ti, in equilibrium with solid TiAs from the Materials Project, solid BaCuAs from the Materials Project, solid Ba₂Cu₃As₄ (structure by analogy) and solid Ba₂TiAs₃ from Alexandria. The heat would be −0.41 eV on Cu, 0.65 eV on Ba and 2.65 eV on As, in the growth that favours each. So those differences needn't be site preferences. The Mn prefers the site of Ti to that of Cu by 1.01 eV where the host is grown poorest in Ti or Cu, the site of Ti to that of Cu by 1.02 eV where it is poorest in Ba, and the site of Ti to that of Cu by 0.68 eV where it is poorest in As. At saturation the heat on Ti is −0.49 eV, with chemical potentials, counted from the elements at 0 K, of −0.92 eV for Mn and −1.72 eV for Ti, in equilibrium with elemental Cu, solid TiAs from the Materials Project, solid BaCuAs from the Materials Project, solid Ba₂Cu₃As₄ (structure by analogy) and solid BaMn₂As₂ from the Materials Project. That heat depends on how stable solid Ba₂Cu₃As₄ really is, for which only a predicted structure was used. With little or no cost even then, it may dissolve far beyond the dilute limit, or form a compound that isn't listed.", "With the Mn on Ti, relaxing moves the nearest atoms: 4 As by 0.04 Å outwards; 4 Cu by 0.02 Å inwards. The Mn stays on the site, and as nearest neighbours has 4 As at 2.55 Å and 4 Cu at 2.87 Å. By the cell's stress and the host's bulk modulus, each atom of Mn would hardly change the crystal's volume, by −0.1 Å³. The Mn has a moment of 3.99 μB, against the host's. It changes the crystal's net moment by −6.28 μB. The supercell loses most of its net moment, so a lone defect's effect on the moment may be very different.", "On Cu the Mn would change the volume by +2.8 Å³, has a moment of 3.48 μB against the host's, and has 4 As at 2.57 Å and 4 Ti at 2.86 Å. On Ba it would change the volume by −2.8 Å³, ends 1.67 Å off the site, has a moment of 3.94 μB against the host's, and has 2 Ti at 2.71 Å, 2 Cu at 2.76 Å and 4 As at 2.79 to 2.86 Å. On As it would change the volume by −3.5 Å³, has a moment of 3.51 μB against the host's, and has 2 Ti at 2.53 Å and 2 Cu at 2.59 Å.", "No site between the atoms was calculated. Each cell was relaxed again after the Mn had been pushed 0.3 Å off its place, so that no symmetry could hold it. That gained no more than 0.02 eV. A lower form may still have been missed. Zero-point motion and the entropy of vibrations are left out.", "The remaining notes are on the crystal's structure and ground state.", "The magnetic order is undecided, since the lowest states are too close to rank with confidence."]}, "run_times": {"this_property": ["Choice of a supercell: 4 s on 16 vCPUs (AMD EPYC).", "r²SCAN single point, 3 runs (5 atoms, 1,440 k-points, spin-polarised): 5.2 to 9.1 min each on 4 vCPUs (Intel Xeon), summing to 21 min.", "r²SCAN single point, 12 runs (50 atoms, spin-polarised): from 2.1 min (18 k-points) to 18 min (144 k-points) on 16 vCPUs (Intel Xeon), summing to 96 min.", "r²SCAN relaxation in a fixed cell, 12 runs (50 atoms, 18 k-points, spin-polarised): from 77 s (4 steps) to 9.8 min (13 steps) on 16 vCPUs, summing to 56 min.", "Together these used 42 vCPU-hours.", "Its runs, timed or not, include those on the perfect crystal, but not any shared ones behind its elements' energies and its competing phases."]}}